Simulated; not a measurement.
{"formula": "YTaN2", "space_group": "P6_3/mmc", "property": "relaxed structure and formation energy", "method": {"name": "r²SCAN", "program": "dft", "known_error": "On compounds other than oxides and halides in our tests, it missed measured formation enthalpies by 0.06 eV per atom and volumes by 1.6% on average. Its competing phases and elements may have used one too. Put on one zero, their energies agreed within 0.13 meV per atom in nine of ten, but about one magnetic run in fifty ended in another state."}, "notes": ["A learned potential took the relaxation's first steps, and DFT finished it. No distortion of lower symmetry was looked for, except any that an order of spins or orbitals brings, so the crystal may be unstable against one.", "The values with spin–orbit coupling rest on a further run, with no atom moved. All the others leave it out.", "The hull is built from a list of measured and predicted phases of these elements, in the same method. Most of those were relaxed by a learned potential and then loosely by DFT, which in a few left the potential's cell as it was.", "In our tests the cohesive energies of 22 transition metals missed by 0.4 eV per atom on average, and a compound carries its elements' errors in proportion.", "The states at the Fermi level are averaged over about 0.1 eV.", "The formation energy is relative to hcp Y (ferromagnetic in r²SCAN, unlike the real metal; the moments lower that metal by about 40 meV per Y atom), bcc Ta and N₂ molecules.", "Our list of phases has no other structure of this formula, so none was compared."], "caution": "Some of these results are doubtful; see the notes after them.", "structure": {"cell": {"a": 3.171, "c": 11.07}, "sites": [["Y", "2a", 0, 0, 0], ["Ta", "2c", "1/3", "2/3", 0.25], ["N", "4f", "1/3", "2/3", 0.6331]], "relaxed_in": "r²SCAN", "before_relaxation": {"source": "a guess, made by putting other elements into another crystal's structure, and relaxing or resizing it with learned potentials", "space_group": "P6_3/mmc", "cell": {"a": 3.17, "c": 11.162}, "sites": [["Y", "2a", 0, 0, 0], ["Ta", "2c", "1/3", "2/3", 0.25], ["N", "4f", "1/3", "2/3", 0.6329]]}}, "values": {"formation_energy_eV_per_atom": -1.635, "energy_above_hull_meV_per_atom": 24, "cohesive_energy_eV_per_atom": 7.05, "band_gap_eV": 0.0, "states_at_fermi_level_per_eV_per_atom": 0.02, "unenhanced_sommerfeld_coefficient_mJ_per_K2_per_mol_of_atoms": 0.05, "density_g_per_cm3": 10.26, "volume_Å3_per_atom": 12.05, "magnetic_order": "none", "formation_energy_with_spin_orbit_eV_per_atom": -1.628, "band_gap_with_spin_orbit_eV": 0.0, "states_at_fermi_level_with_spin_orbit_per_eV_per_atom": 0.02, "dimensions_of_bonding": 3, "is_polar": false, "nearest_neighbours_Å": {"Ta–N": 2.24, "Y–N": 2.35}, "neighbours": {"Y": "6 N at 2.35 Å, 6 Y at 3.17 Å and 6 Ta at 3.32 Å [YN₆ octahedron, angles 85 to 95°]", "Ta": "6 N at 2.24 Å, 6 Ta at 3.17 Å and 6 Y at 3.32 Å [TaN₆ trigonal prism]", "N": "3 Ta at 2.24 Å and 3 Y at 2.35 Å"}, "lowest_mixture_of_other_formulas": [{"formula": "TaN", "space_group": "P-62m", "share_of_atoms": 0.5, "formation_energy_eV_per_atom": -1.359, "structure_is_from": "the Materials Project"}, {"formula": "YN", "space_group": "Fm-3m", "share_of_atoms": 0.5, "formation_energy_eV_per_atom": -1.959, "structure_is_from": "the Materials Project"}], "energy_above_that_mixture_meV_per_atom": 24}, "notes_on_the_results": {"notes": ["Through its 6 N, Y shares edges with 6 Y and 6 Ta, and corners with 6 Ta. Through its 6 N, Ta shares edges with 6 Y and 6 Ta, and corners with 6 Y.", "The relaxed crystal is itself among the listed phases, one built by analogy with a form of ScTaN₂.", "No lower state came from starting with parallel spins.", "It has no gap, as the valence and conduction bands overlap, by at least 0.34 eV.", "With spin–orbit coupling it has no gap, as the valence and conduction bands overlap by at least 0.33 eV. Without it there is none, as they overlap by at least 0.34 eV. The two overlaps come from different k-points, so a change in them needn't all be the coupling's.", "Its bands, in r²SCAN, touch or overlap only slightly, and that functional can close a real gap."]}, "run_times": {"relaxation_and_ground_state": ["The learned potential PET-MAD, first guess at the structure, which DFT may not use (8 atoms): 15 s on 4 vCPUs (AMD EPYC).", "r²SCAN single point, 5 runs (8 atoms): from 6 s (98 k-points, spin-polarised) to 11 s (1,280 k-points) on 4 vCPUs (AMD EPYC), summing to 42 s.", "r²SCAN relaxation (8 atoms, 576 k-points, 6 steps): 15 s on 4 vCPUs (AMD EPYC).", "r²SCAN single point with band energies, 2 runs (8 atoms, 576 k-points): 7 s (bands at 8 k-points) and 13 s (bands at 204 k-points) on 4 vCPUs (AMD EPYC).", "r²SCAN single point with band energies (8 atoms, 576 k-points, bands at 620 k-points): 12 s on 16 vCPUs (AMD EPYC).", "r²SCAN single point with density of states (8 atoms, 243 k-points, 1,944-point k-mesh for the density of states): 10 s on 4 vCPUs (AMD EPYC).", "r²SCAN+SOC single point with density of states (8 atoms, 243 k-points, 1,944-point k-mesh for the density of states): 13 s on 16 vCPUs (AMD EPYC).", "r²SCAN+SOC single point with band energies (8 atoms, 243 k-points, bands at 10 k-points): 15 s on 4 vCPUs (AMD EPYC).", "Together these used 14 vCPU-minutes."]}}